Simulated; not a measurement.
{"formula": "Hg3Te2S", "space_group": "Cmc2_1", "property": "lattice thermal conductivity", "of": {"temperature_K": 600}, "method": {"name": "the phonons' Boltzmann equation with three-phonon, four-phonon and isotope scattering but none by electrons, and wave-like tunnelling between branches, on forces from r²SCAN+rVV10", "program": "The DFT code, phono3py 4.13 and FourPhonon 1.3, with our own scripts for the force constants", "known_error": "In our tests near 300 K, some in PBEsol, crystals that were too anharmonic for this method or had imaginary modes came out at 0.3 to 4 times the measured value."}, "notes": ["Te and S are ordered here on sites with like surroundings, over which a real sample may mix them at random. The conductivity is the ordered model's. Scattering by disorder is left out, so the disordered alloy's may be several times lower, above all where it mixes unlike masses.", "An element's sites are numbered in the order in which the structure lists them.", "The supercells' electrons are smeared by 0.2 eV, which weakens any anomaly that comes from the Fermi surface.", "Wavevectors q are in the reciprocal axes of the conventional cell.", "The values leave out spin–orbit coupling."], "caution": "Some of these results are doubtful; see the notes after them.", "structure": {"cell": {"a": 13.4, "b": 7.676, "c": 7.326}, "sites": [["Hg", "4a", 0, 0.1489, 0], ["Hg", "8b", 0.1555, 0.3214, 0.455], ["Te", "8b", 0.1626, 0.328, 0.8419], ["S", "4a", 0, 0.1563, 0.3481]], "relaxed_in": "r²SCAN+rVV10", "starting_structure": "a calculated one from the Alexandria database"}, "values": {"conductivity_W_per_m_K": null}, "ground_state": {"method": "r²SCAN+rVV10", "program": "dft", "energy_above_hull_meV_per_atom": 28, "magnetic_order": "none"}, "notes_on_the_results": {"notes": ["The conductivity isn't settled, since in displacements as large as thermal motion's at 600 K the cubic forces are 38.8% of the harmonic ones, and we trust force constants of the lattice at rest only up to 30%. The fitted force constants give no imaginary phonon.", "Its phonons' widths are on average 42.8% of their frequencies, counting none as over 100%, where we trust this perturbation theory only up to 8%. Without four-phonon scattering, whose calculated rates are unsure once they are so high, the mean width would be 9.4%. The solution itself came to 0.24 W/(m K), as a mean over directions. That and the figures below may be far off, and count as no values. In our tests, crystals that were too anharmonic mostly came out at 0.4 to 0.9 times their measured conductivities, but CuI at 4 times. The force constants were fitted to the forces in 118 randomly displaced supercells, without the long-range forces of Born charges, which need a gap.", "By direction, the solution came to 0.25 W/(m K) along a, 0.24 along b and 0.25 along c.", "In r²SCAN+rVV10 the crystal has no gap, or one of under 0.1 eV. Heat that electrons carry, which is most of a good metal's, is left out, and so is their scattering of phonons. In our test, InAs, InSb and black phosphorus, whose calculated gaps are under 0.1 eV, came within 13% of their measured conductivities. Cu, TiC and θ-TaN came within 15% of the lattice's part in published calculations that have that scattering, but W was 4 times as high. Al was about 2 to 3.5 times as high as published even without it. TiN, HfN, TaC and NbC, which were checked for their high values, were 4 to 9 times as high as published lattice parts.", "The heat capacity is 1.31 MJ/(m³ K). In displacements as large as classical thermal motion's, the cubic forces are 39% of the harmonic ones. The strongest bonds set that figure, which says little of a loosely held atom. Over all the modes, most of which carry little heat, the phonons' widths are on average 42.8% of their frequencies, and would be 9.4% without four-phonon scattering. Four-phonon collisions make 59% of the scattering of those that carry the heat.", "Half of the heat is carried by phonons below 48 cm⁻¹, and nine tenths below 74, in a spectrum that reaches 260 and whose widest gap runs from 140 to 226. Half is carried by free paths of over 1.5 nm, in modes that hold 1.2% of the heat capacity. Half is carried by phonons that are faster than 1.2 km/s, and half by those that live longer than 0.82 ps. These medians follow whichever modes still carry the heat, so more scattering can raise them.", "By frequency, in steps of 10 cm⁻¹ from zero, the shares of the heat are 19, 14, 4, 4, 12, 17, 15, 10 and 2%, with 3% above 90. By branch, counted from the lowest at each wavevector, the first 6 carry 15, 15, 1, 1, 0 and 1%, and the other 30 together 66%.", "These are the 8 modes with the largest shares of the heat on this mesh of 810 wavevectors, each with its number of equivalent wavevectors, its frequency, speed and lifetime, and their joint share: branch 2 at q = (1/5, 0, 0), ×2, 6 cm⁻¹, 1.2 km/s, 24 ps, 2.7%; branch 2 at q = (0, 0, 1/9), ×2, 6 cm⁻¹, 1.1 km/s, 27 ps, 2.4%; branch 1 at q = (0, 0, 1/9), ×2, 5 cm⁻¹, 1.0 km/s, 27 ps, 2.1%; branch 1 at q = (1/5, 0, 1/9), ×4, 8 cm⁻¹, 1.1 km/s, 13 ps, 2.1%; branch 1 at q = (0, 1/9, 0), ×2, 6 cm⁻¹, 1.1 km/s, 23 ps, 2.0%; branch 1 at q = (1/5, 0, 0), ×2, 6 cm⁻¹, 1.1 km/s, 21 ps, 1.9%; branch 2 at q = (0, 1/9, 1/9), ×4, 10 cm⁻¹, 1.3 km/s, 7.8 ps, 1.8%; branch 1 at q = (1/5, 1/9, 0), ×4, 8 cm⁻¹, 1.1 km/s, 10 ps, 1.6%. The modes nearest Γ also stand for the longer waves that the mesh misses, so their shares, and those of the lowest frequencies, depend on the mesh. The four-phonon rates are sampled at random, so the lifetime and share of a mode that is scattered mostly that way can be far off.", "It would be 108% higher without four-phonon scattering, the same with one isotope of each element, and the same by relaxation times, which treat every collision as resisting the flow. Tunnelling between modes gives 72% of it, or 0.18 W/(m K), which is left out of the shares of the heat above. Our own correction for the longest sound waves, which phono3py's mesh samples poorly, gives 3% of the conductivity. In grains of 100 nm, whose walls scatter every phonon, it is 0.24 W/(m K), or 100% as much. That includes 0.18 W/(m K) of tunnelling, which was calculated again with the walls' scattering added to the modes' widths. Of the heat in those grains, tunnelling aside, half is carried below 49 cm⁻¹ and nine tenths below 74, and the lowest three branches carry 28%. With tunnelling, the conductivity within such a grain is 0.25 W/(m K) along a, 0.23 along b and 0.24 along c. Tunnelling isn't calculated again for the mean values without four-phonon scattering and with one isotope of each element, but is held at 0.18 W/(m K).", "By the fitted force constants, the lowest optical mode at Γ is 15 cm⁻¹, moving the atoms mostly along b, with 77% of its kinetic energy on Hg (72% on Hg2) and 23% on Te; and the lowest mode of the waves that double the cell, at q = (1/2, 1/2, 0), is 9 cm⁻¹, with 82% of its kinetic energy on Hg (59% on Hg2 and 23% on Hg1) and 18% on Te. Under 40 cm⁻¹ the fit can be off by tens of cm⁻¹, and can hide a weak instability. A mode can be low because its atoms are heavy, so these shares needn't show which atom is held most loosely.", "At 600 K its phonons are strongly damped. Heat then also shifts their frequencies, which is left out, and can change the value by a third or more.", "In its harmonic spectrum, by frozen waves, a mode at Γ or on the zone's boundary is too soft, beside the calculation's noise, to be sure of its frequency or that it's real.", "The remaining notes are on the crystal's structure and ground state.", "The ground state's bands, in r²SCAN+rVV10, touch or overlap only slightly, and that functional can close a real gap."]}, "run_times": {"this_property": ["Drawing of randomly displaced supercells: 1 s on 4 vCPUs (AMD EPYC).", "r²SCAN+rVV10 single point, 122 runs: from 23 s (36 atoms, 16 k-points) to 1.8 min (60 atoms, 36 k-points) on 16 vCPUs, summing to 1.9 h.", "phono3py and FourPhonon, phonon Boltzmann transport with three-phonon scattering and randomly sampled four-phonon processes, after a fit of force constants to given forces (12 atoms, 810 three-phonon q-points): 4.0 min on 16 vCPUs (Intel Xeon).", "Together these used 31 vCPU-hours."]}}